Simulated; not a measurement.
{"formula": "Hf3InCN", "space_group": "P-3m1", "property": "plasma frequency and Fermi velocity", "method": {"name": "r²SCAN", "program": "The DFT code and BoltzTraP2 26.3.1", "known_error": "In our tests on 28 metals, its plasma frequencies missed the measured ones by 13% in the median and were mostly too high, most of all in the magnets Fe and FeSn, at 1.7 and 2.6 times the measured."}, "notes": ["BoltzTraP2 interpolated the bands from 987 irreducible k-points. The sums over the Fermi surface are at 300 K, without spin–orbit coupling. The plasma frequency is Drude's, unscreened. All electrons are taken to have one mean free path λ, which isn't calculated. Correlations that make electrons heavier are left out."], "values": {"plasma_frequency_eV": 2.94, "rms_fermi_velocity_1e5_m_per_s": 4.24, "resistivity_times_mean_free_path_1e-16_ohm_m2": 25.7, "lowest_plasma_frequency_eV": 1.36, "highest_plasma_frequency_eV": 3.47, "resistivity_times_mean_free_path_along_best_axis_1e-16_ohm_m2": 18.7, "resistivity_times_mean_free_path_along_worst_axis_1e-16_ohm_m2": 105}, "structure": {"cell": {"a": 3.276, "c": 19.932}, "sites": [["Hf", "1a", 0, 0, 0], ["Hf", "1b", 0, 0, 0.5], ["Hf", "2d", "1/3", "2/3", 0.126], ["Hf", "2d", "1/3", "2/3", 0.3724], ["In", "2c", 0, 0, 0.2476], ["C", "2d", "1/3", "2/3", 0.5697], ["N", "2d", "1/3", "2/3", 0.9361]], "relaxed_in": "r²SCAN", "starting_structure": "a calculated one from the Open Quantum Materials Database"}, "ground_state": {"method": "r²SCAN", "program": "dft", "energy_above_hull_meV_per_atom": 44, "magnetic_order": "none"}, "notes_on_the_results": {"notes": ["The plasma frequency is 3.47 eV in the ab plane and 1.36 along c, with a root mean square of 2.94. On their own k-mesh, these sums have 0.28 states per eV and atom at the Fermi level.", "The resistivity times λ is 18.7 × 10⁻¹⁶ Ω m² in the ab plane and 105 along c, with a harmonic mean of 25.7."]}, "run_times": {"this_property": ["r²SCAN single point with band energies (12 atoms, 288 k-points, bands at 54 k-points): 35 s on 4 vCPUs (Intel Xeon).", "r²SCAN single point with band energies, 6 runs (12 atoms, 288 k-points): from 9 s (bands at 355 k-points) to 51 s (bands at 987 k-points) on 16 vCPUs, summing to 2.9 min.", "BoltzTraP2, band interpolation and Boltzmann transport, 4 runs (12 atoms, 6 bands): from 4 s (54 irreducible k-points) to 11 s (987 irreducible k-points) on 4 vCPUs (AMD EPYC), summing to 26 s.", "Together these used 50 vCPU-minutes."]}}